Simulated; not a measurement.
{"formula": "Sc5Ru4Al", "space_group": "P4/mmm", "property": "optical response and colour of a metal", "method": {"name": "r²SCAN", "program": "dft", "known_error": "In our tests on 21 metals, its reflectance near 633 nm missed the measured one by 4 percentage points in the median, but by 19 to 28 in copper, TiN and AuAl₂, and in an earlier test by 38 in VN."}, "notes": ["The spectrum is that of independent particles, without local fields or spin–orbit coupling. The free electrons' damping isn't calculated, but taken as 0.1 eV. The transitions between bands are smeared by 0.1 eV, and their lifetimes, which would smooth peaks and dips, are left out.", "A reflectance is a flat surface's at normal incidence, and the colour is that of its mirror reflection in daylight. They and ε are means over polarisations. The film is free-standing and has that mean ε, and the sunlight is AM1.5G. The sphere is far smaller than the wavelength, and a value for a range is a mean over photon energy. The dip is the lowest clear local minimum from 390 to 750 nm, and its place is only rough.", "The lowest plasmon is taken as the first energy at which ε₁ rises through zero with an ε₂ under 2, or under 5 if that zero is sharp. The strongest peak of energy loss can lie far higher. Over 8 eV ε₁ often grazes zero, so the plasmon can be many eV wide, and another zero could have counted. Its energy hasn't been tested against measurement."], "values": {"unscreened_plasma_energy_of_free_electrons_eV": 5.71, "least_unscreened_plasma_energy_over_polarisations_eV": 4.62, "polarisation_of_plasmon_and_onset": "across c", "lowest_plasmon_eV": 11.97, "interband_onset_eV": null, "reflectance_percent": {"450 nm": 42, "550 nm": 45, "633 nm": 41, "650 nm": 40}, "permittivity_at_633_nm": {"ε1": 6.4, "ε2": 13}, "dip_in_reflectance": {"wavelength_nm": 690, "reflectance_percent": 39}, "interband_ε2": {"0.5 eV": 56, "0.75 eV": 21, "1 eV": 8.9, "1.25 eV": 5.7, "1.5 eV": 9.9, "2 eV": 13, "3 eV": 15, "5 eV": 11}, "colour_CIELAB": {"L*": 72, "a*": -4, "b*": 2, "C*": 4}, "sunlight_absorbed_by_an_opaque_piece_percent": 43, "daylight_through_a_10_nm_film_percent": 29, "width_of_hyperbolic_range_eV": 0.0, "absorption_of_a_small_sphere_in_water_um2_per_um3": {"400 to 700 nm": 13, "700 to 1350 nm": 9.8}, "mean_interband_ε2_from_800_to_2500_nm": 16}, "structure": {"cell": {"a": 3.23, "c": 16.251}, "sites": [["Sc", "1a", 0, 0, 0], ["Sc", "2g", 0, 0, 0.1939], ["Sc", "2g", 0, 0, 0.3846], ["Ru", "2h", 0.5, 0.5, 0.0989], ["Ru", "2h", 0.5, 0.5, 0.297], ["Al", "1d", 0.5, 0.5, 0.5]], "relaxed_in": "r²SCAN", "starting_structure": "a calculated one from the Alexandria database"}, "ground_state": {"method": "r²SCAN", "program": "dft", "energy_above_hull_meV_per_atom": 21, "magnetic_order": "none"}, "notes_on_the_results": {"notes": ["The free electrons' plasma energy is 5.71 eV (6.2 across c and 4.6 along c). The plasmon is given for light polarised across c, where the crystal conducts best. That polarisation's ε₁ first rises through zero at 1.57 eV, but with an ε₂ of 7.7 that is too damped to count as a plasmon. The lowest zero that is sharp, or has little loss, is the plasmon at 11.97 eV.", "Up to 8 eV, the mean ε₂ of the transitions between bands has a local peak of 20 at 3.9 eV. For light polarised across c, the ε₂ of the transitions between bands is already over 1 at 0.3 eV, the lowest energy that is looked at, so no onset is given. A clear window, in which it stays under 1 just above the plasmon, is looked for only where the plasmon lies under 5 eV.", "Between 0.5 and 5 eV, a small sphere of it in water absorbs with its most prominent peak at 1.47 eV, where its cross-section for each volume is 18 μm² per μm³ and ε is −3.5 + 7.0i for the polarisation that absorbs most. By 5 eV that cross-section has risen further, to 44. The sphere's plasmon needs ε₁ near −3.5 and a small ε₂.", "From 1.57 eV to 1.74 eV, ε₁ is negative for one polarisation and positive for another, and that is the widest of several such stretches. But to count as hyperbolic it has to be larger in size than ε₂ in both, and no such range is 0.05 eV wide. Within that stretch it comes nearest at 1.64 eV, where ε is 2.0 + 8.4i across c and −2.4 + 15i along c."]}, "run_times": {"this_property": ["r²SCAN single point with independent-particle optics (10 atoms, 392 k-points, 159 bands, k·p interpolation between the k-points): 2.0 min on 4 vCPUs (AMD EPYC)."]}}